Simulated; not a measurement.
{"material": "amorphous Si₃₀Zr₂₇Hf₂₄Al₁₉ oxynitride with 31% N", "nominal_atomic_percent": {"Al": 7.17, "Hf": 9.06, "N": 19.3, "O": 42.96, "Si": 11.32, "Zr": 10.19}, "how_its_cells_were_made": "The learned potential PET-MAD-S 1.6 cooled 6 melts of about 98 atoms (starting temperature 4300 to 4500 K) at 95 to 99 K/ps, with its pressure corrected to DFT's, to 45% of their starting temperature, and then to 300 K in a few ps. VASP, in r²SCAN+rVV10 without spin, then relaxed each glass's atoms and volume at 0 K. Springs kept the hot anions from pairing. So fast a quench leaves more disorder than a real glass has, and the composition may really crystallise or unmix.", "cells": 6, "density": {"method": "The volume that VASP's r²SCAN+rVV10 gave after the learned potential's quench.", "known_error": "It was 4% from the measured density (root mean square) in 45 oxide glasses and dense films.", "g_per_cm3": 5.48}, "thermal_conductivity": {"method": "Calculated by the harmonic theory of Allen and Feldman, in r²SCAN+rVV10 without spin, by our plane-wave PAW DFT code. That relaxed each cell's atoms again at its volume, to 0.003 eV/Å, and found its force constants by perturbation theory, at 500 eV and Γ. They were interpolated to 4×4×4 wavevectors, with the long-ranged forces of the Born charges. A mode's diffusivity sums its couplings to the others by the heat flux, and we gave that sum's delta function a Gaussian's standard deviation of 1.3 to 1.4 meV, which is four spacings of the lower half of the modes. The modes have Bose–Einstein statistics, and the structure is frozen at every temperature. Anharmonicity, the long free paths of sound waves, any electrons' heat and a film's interfaces are left out.", "known_error": "It usually reads low, and it failed its check on films. For about 55 bulk oxide glasses at room temperature, it gave a median 0.8 of the measured value, and 0.65 to 1.1 for eight in ten. About a quarter of those were measured as diffusivities, which we multiplied by our own heat capacities. For 19 oxide and nitride films the median was 0.8 too, but that range was 0.5 to 1.6, and it predicted the changes between one laboratory's films no better than assuming none. In–Zn and In–Ga–Zn oxides read 0.45 to 0.75, and no oxide of Hf or Zr could be checked. Other temperatures are nearly unchecked, and the cold values can be much lower still, as Si₃N₄'s was at 100 K.", "numerical_tests": "In tests on three to fourteen oxide cells each, other k-points, a higher cutoff or HSE06 moved the value at 300 K by under 2%. Twice the atoms moved Al₂O₃'s by 2%, and SiO₂'s by −1 ± 8%. VASP's force constants, with our own sum, agreed within 3% in two cells.", "cautions": ["Some of these results are doubtful; see the notes after them."], "at_300_k_w_per_m_k": 0.823, "its_standard_error_over_the_cells": 0.02, "by_cell_at_300_k_w_per_m_k": {"1": 0.763, "2": 0.92, "3": 0.811, "4": 0.859, "5": 0.768, "6": 0.817}, "thermal_diffusivity_at_300_k_mm2_per_s": 0.357, "by_temperature_w_per_m_k": {"100 K": 0.374, "150 K": 0.538, "200 K": 0.662, "250 K": 0.755, "300 K": 0.823, "400 K": 0.912, "500 K": 0.965, "600 K": 0.997}, "notes_on_the_results": {"cautions": ["In cell 5, some interpolated modes away from Γ are imaginary, and are left out."]}}, "minimum_thermal_conductivity": {"method": "Cahill and Pohl's formula, for comparison, with the speeds of sound from Voigt's averages of VASP's r²SCAN+rVV10 elastic constants. For those a learned potential proposed how the ions follow a strain.", "known_error": "For about 75 oxides and nitrides, the value at 300 K was a median 1.0 times the measured one, and 0.7 to 1.6 for eight in ten. Such cells' Young's moduli average about a fifth under the measured ones, so the speeds are probably a tenth low.", "longitudinal_and_transverse_speeds_km_per_s": [5.86, 3.14], "at_300_k_w_per_m_k": 1.1, "at_high_temperature_w_per_m_k": 1.3}, "thermodynamics": {"method": "Our harmonic sums over the same r²SCAN+rVV10 modes of our DFT code, at constant volume.", "known_error": "They weren't checked against measurements. They leave out anharmonicity, expansion, the glass transition and the configurational entropy.", "heat_capacity_j_per_g_k": {"100 K": 0.153, "150 K": 0.242, "200 K": 0.315, "250 K": 0.374, "300 K": 0.421, "400 K": 0.485, "500 K": 0.524, "600 K": 0.549}, "vibrational_entropy_at_300_k_j_per_k_and_mole_of_atoms": 16.3, "zero_point_energy_mev_per_atom": 84.1}, "vibrations": {"method": "Our sums over the same harmonic r²SCAN+rVV10 modes and Allen–Feldman diffusivities of our DFT code, with the cells pooled. A participation ratio is 1 where all atoms share a mode's energy equally.", "known_error": "They weren't checked against measurements. In four cells of various glasses, VASP's wavenumbers agreed within about 5 cm⁻¹ (root mean square). So small a cell describes the lowest band poorly, and overstates a localised mode's participation ratio.", "columns": ["per cent of the modes", "their mean diffusivity in mm²/s", "per cent of the conductivity at 300 K", "their mean participation ratio at Γ", "per cent of the infrared intensity at Γ, by the Born charges of every cell"], "by_wavenumber_per_cm": {"0 to 100": [6.2, 0.638, 16.2, 0.17, 0.8], "100 to 200": [14.5, 0.423, 24.2, 0.28, 3.9], "200 to 300": [14.7, 0.358, 19.3, 0.4, 8.8], "300 to 400": [13.6, 0.32, 14.3, 0.41, 12.7], "400 to 500": [12.0, 0.302, 10.4, 0.37, 14.0], "500 to 600": [10.9, 0.282, 7.4, 0.32, 15.7], "600 to 700": [8.0, 0.256, 4.0, 0.27, 10.2], "700 to 800": [6.3, 0.211, 2.1, 0.18, 9.3], "800 to 900": [5.5, 0.16, 1.1, 0.13, 8.7], "900 to 1000": [4.9, 0.156, 0.7, 0.11, 8.4], "1000 to 1100": [2.7, 0.16, 0.3, 0.07, 6.0], "1100 to 1200": [0.6, 0.072, 0.0, 0.02, 1.3], "1200 to 1300": [0.2, 0.014, 0.0, 0.02, 0.3]}}, "dielectric_response": {"method": "Perturbation theory in r²SCAN+rVV10 by our DFT code, on a shifted 2×2×2 mesh, with the ions' part from the harmonic modes at Γ. One soft mode can dominate that part in a cell, so these are medians over every cell.", "known_error": "These weren't themselves checked against measurements. In 356 oxide cells both constants were a median 2% above those of a method in VASP, whose static constant erred by about 25% against measured oxides. That one was 1.6 to 1.8 times too high for five of nine films with much La or Zr, and only 0.4 to 0.6 of the four highest measured constants, those of Nb₂O₅, SrTa₂O₆, LaLuO₃ and a bismuth borate.", "electronic_dielectric_constant": 4.39, "static_dielectric_constant": 17.5, "mean_born_charges_e": {"Al": 2.88, "Hf": 4.71, "N": -2.71, "O": -2.29, "Si": 3.37, "Zr": 4.82}}, "run_times": ["r²SCAN+rVV10 relaxation, perturbation theory with a field and Allen–Feldman sums in our DFT code, 6 runs (98 to 101 atoms): 465 to 665 s each on 16 vCPUs (AMD EPYC)."]}